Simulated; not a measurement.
{"material": "Ag(111) on BaO-ended BaSnO₃(001) (cubic perovskite structure)", "family": "metal films on oxides and halides", "design": {"metal": "Ag(111)", "substrate": "BaSnO3(001):BaO"}, "interface": "Ag(111) on BaO-ended BaSnO₃(001) (cubic perovskite structure)", "metal_structure": "fcc", "model": "A clean film on a clean face, at 0 K. It is strained to a common cell with at least six of its atoms to a layer, and never to a smaller one or a multiple of that, even where the two lattices match, so it usually meets the face at many different sites. The work of adhesion is the work to part them, or twice the metal's surface energy if that is less. The contact angle follows from it by the Young–Dupré equation.", "method": "r²SCAN+rVV10 with PAW at 450 eV, in the DFT code. The learned potential PET-MAD searched for the face's reconstruction and the film's placing, and DFT relaxed the lowest that it found, with the ceramic's lower half held and the film's outer layers rigid. There is no dipole correction. Each material's crystal and surface energy, and an insulator's band edges, were calculated once beforehand, and aren't among this design's timed runs.", "check_against_measurements": {"summary": "The work of adhesion was compared with published wetting, mostly read at second hand (Harding 1970, Ogino 1973, Li 1992, Gladkikh 2015, and others). Nearly all is of liquid drops, whose works were divided by 0.78, the median ratio of the liquids' measured tensions to the calculated surface energies. On 46 pairs, changes were 0.73 J/m² off, against 0.84 for predicting none, but changes of substrate alone were no better than predicting none, and Fe, Co and Ni on silica came out about 1 J/m² too low. So the least change is supported only for a change of metal. A single contact angle, fitted to all pairs, does better, at 0.60. Pairs that reacted in the laboratory were left out, though some are allowed here, such as Ti on MgO. The angle was not scored, and the height and the barrier are unchecked. Three pairs that were found later, on Y₂O₃ and BaTiO₃, were missed by 0.4 to 0.6 J/m², and leave those figures nearly as they are. Only 16 of the listed crystals were compared, so the rest are unchecked, as are films of Sb, Bi and compounds.", "properties": {"work of adhesion": {"bar": "missed, with an error in a change of 0.73 J/m² where at most 0.45 was allowed, and 73% of signs right where 80% were needed", "least_change_taken_as_resolved": "0.8 J/m²"}}, "failed": {"a work of adhesion's change between two substrates": "an error in a change of 0.68 J/m², against a bar of 0.45 and 0.60 for predicting no change"}}, "warnings": ["A barrier below about 1 eV may be no barrier at all, since r²SCAN's Fermi level stops near its own conduction edge, which lies up to 0.8 eV below HSE06's."], "work_of_adhesion_J_per_m2": 0.57, "work_to_part_J_per_m2": 0.57, "work_to_part_before_sides_relax_J_per_m2": 0.68, "work_to_part_by_PET_MAD_J_per_m2": 0.32, "given_back_as_sides_relax_J_per_m2": {"film": 0.09, "ceramic": 0.01}, "contact_angle_degrees": 123, "metal_surface_energy_J_per_m2": 1.24, "ceramic_surface_energy_mean_of_both_faces_J_per_m2": 1.4, "first_layer_above_highest_ceramic_atom_angstrom": 2.96, "first_layer_to_nearest_ceramic_atom": {"Ag–Ba": {"least_angstrom": 3.33, "mean_angstrom": 3.57, "film_atoms": 12, "film_atoms_near_the_least": 9, "near_means_within_angstrom": 0.35}, "Ag–O": {"least_angstrom": 2.46, "mean_angstrom": 3.43, "film_atoms": 12, "film_atoms_near_the_least": 2, "near_means_within_angstrom": 0.35}, "Ag–Sn": {"least_angstrom": 4.55, "mean_angstrom": 5.32, "film_atoms": 12, "film_atoms_near_the_least": 2, "near_means_within_angstrom": 0.35}}, "in_the_top_angstrom_of_a_cell_of_the_bare_face": "1 O and 1 Ba", "area_angstrom2": 84.8, "film_principal_strains": [0.0105, -0.0276], "angle_as_laid_between_film_shortest_in_plane_bond_and_face_shortest_repeat_degrees": 14.0, "k_mesh": [5, 2, 1], "electron_barrier_with_HSE06_edges_eV": 0.56, "ceramic_HSE06_gap_on_its_mesh_eV": 2.64, "barrier_range_over_the_middle_atoms_eV": 0.33, "barrier_definition": "The bulk's HSE06 conduction edge, lined up on the electrostatic potential at the slab's middle atoms, less the slab's r²SCAN+rVV10 Fermi level. The range is the span of those atoms' line-ups. That span is between single sites of a thin, relaxed slab, and isn't the mean's error. In 173 test designs the innermost atoms alone moved the mean by at most about 0.25 eV.", "bulk_HSE06_and_r2SCAN_edges_seconds_on_16_CPUs": 5, "structure_relaxed_by_PET_MAD": {"cell_angstrom": [[4.118, 4.118, 0.0], [-8.237, 12.355, 0.0], [0.0, 0.0, 27.396]], "elements": ["Ba", "Ba", "Ba", "Ba", "Ba", "O", "O", "O", "O", "O", "Sn", "Sn", "Sn", "Sn", "Sn", "O", "O", "O", "O", "O", "O", "O", "O", "O", "O", "Ba", "Ba", "Ba", "Ba", "Ba", "O", "O", "O", "O", "O", "Sn", "Sn", "Sn", "Sn", "Sn", "O", "O", "O", "O", "O", "O", "O", "O", "O", "O", "Ag", "Ag", "Ag", "Ag", "Ag", "Ag", "Ag", "Ag", "Ag", "Ag", "Ag", "Ag", "Ag", "Ag", "Ag", "Ag", "Ag", "Ag", "Ag", "Ag", "Ag", "Ag", "Ag", "Ag", "Ag", "Ag", "Ag", "Ag", "Ag", "Ag", "Ag", "Ag", "Ag", "Ag", "Ag", "Ag", "Ag", "Ag", "Ag", "Ag", "Ag", "Ag", "Ag", "Ag", "Ag", "Ag", "Ag", "Ag"], "positions_angstrom": [[-4.102, 8.219, 11.543], [-4.12, 12.363, 11.555], [-0.001, 0.001, 11.493], [0.009, 4.115, 11.557], [-0.015, 8.252, 11.55], [-2.065, 6.191, 11.681], [-2.048, 10.292, 11.679], [-6.195, 10.322, 11.748], [-6.176, 14.414, 11.668], [2.098, 6.149, 11.745], [-2.055, 6.177, 9.622], [-2.058, 10.298, 9.621], [-6.174, 10.297, 9.618], [2.061, 2.059, 9.616], [2.062, 6.179, 9.622], [-4.116, 6.177, 9.603], [-4.126, 10.301, 9.64], [-4.108, 14.412, 9.618], [-0.003, 2.061, 9.611], [0.013, 6.177, 9.644], [-2.057, 8.237, 9.603], [-2.058, 12.367, 9.641], [-6.171, 12.348, 9.617], [2.061, 4.125, 9.613], [-2.052, 4.109, 9.644], [-4.118, 8.237, 7.528], [-4.118, 12.355, 7.528], [0.0, 0.0, 7.528], [-0.0, 4.118, 7.528], [-0.0, 8.237, 7.528], [-2.059, 6.178, 7.528], [-2.059, 10.296, 7.528], [-6.178, 10.296, 7.528], [2.059, 2.059, 7.528], [2.059, 6.178, 7.528], [-2.059, 6.177, 5.517], [-2.059, 10.295, 5.517], [-6.177, 10.295, 5.517], [-6.177, 14.414, 5.517], [2.059, 6.177, 5.517], [-4.118, 6.177, 5.5], [-4.118, 10.296, 5.5], [-4.118, 14.414, 5.5], [0.0, 2.059, 5.5], [0.0, 6.177, 5.5], [-2.059, 8.236, 5.5], [-2.059, 12.354, 5.5], [-6.177, 12.354, 5.5], [2.06, 4.118, 5.5], [-2.059, 4.118, 5.5], [-5.77, 18.197, 14.203], [-5.03, 15.417, 14.722], [-12.589, 25.031, 14.872], [-9.856, 24.343, 14.779], [-9.166, 21.611, 14.786], [-8.466, 18.845, 14.793], [-3.655, 20.211, 14.871], [-2.97, 17.478, 14.692], [-10.501, 27.046, 14.136], [-7.782, 26.414, 14.766], [-7.082, 23.643, 14.742], [-6.405, 20.907, 14.782], [-5.247, 19.713, 17.141], [-4.565, 17.017, 17.058], [-12.075, 26.634, 17.124], [-9.373, 25.94, 17.103], [-8.663, 23.184, 17.165], [-7.985, 20.432, 17.168], [-7.264, 17.691, 17.142], [-2.472, 19.035, 17.174], [-10.074, 28.64, 17.116], [-11.416, 23.861, 17.195], [-6.619, 25.228, 17.162], [-5.912, 22.476, 17.176], [-4.738, 21.303, 19.543], [-4.052, 18.558, 19.543], [-3.365, 15.812, 19.543], [-8.856, 27.481, 19.543], [-8.17, 24.735, 19.543], [-7.484, 21.99, 19.543], [-6.797, 19.244, 19.543], [-6.111, 16.499, 19.543], [-5.425, 13.753, 19.543], [-10.916, 25.422, 19.543], [-10.229, 22.676, 19.543], [-9.543, 19.931, 19.543], [-5.653, 18.1, 21.896], [-4.967, 15.355, 21.896], [-12.517, 24.964, 21.896], [-9.772, 24.278, 21.896], [-9.085, 21.532, 21.896], [-8.399, 18.787, 21.896], [-3.594, 20.16, 21.896], [-2.908, 17.414, 21.896], [-10.458, 27.023, 21.896], [-7.712, 26.337, 21.896], [-7.026, 23.591, 21.896], [-6.34, 20.846, 21.896]]}, "structure_relaxed_by_DFT": {"cell_angstrom": [[4.118, 4.118, 0.0], [-8.237, 12.355, 0.0], [0.0, 0.0, 27.396]], "elements": ["Ba", "Ba", "Ba", "Ba", "Ba", "O", "O", "O", "O", "O", "Sn", "Sn", "Sn", "Sn", "Sn", "O", "O", "O", "O", "O", "O", "O", "O", "O", "O", "Ba", "Ba", "Ba", "Ba", "Ba", "O", "O", "O", "O", "O", "Sn", "Sn", "Sn", "Sn", "Sn", "O", "O", "O", "O", "O", "O", "O", "O", "O", "O", "Ag", "Ag", "Ag", "Ag", "Ag", "Ag", "Ag", "Ag", "Ag", "Ag", "Ag", "Ag", "Ag", "Ag", "Ag", "Ag", "Ag", "Ag", "Ag", "Ag", "Ag", "Ag", "Ag", "Ag", "Ag", "Ag", "Ag", "Ag", "Ag", "Ag", "Ag", "Ag", "Ag", "Ag", "Ag", "Ag", "Ag", "Ag", "Ag", "Ag", "Ag", "Ag", "Ag", "Ag", "Ag", "Ag", "Ag", "Ag"], "positions_angstrom": [[-4.094, 8.215, 11.546], [-4.115, 12.358, 11.547], [-0.003, 0.006, 11.51], [0.006, 4.119, 11.552], [-0.015, 8.254, 11.549], [-2.073, 6.192, 11.656], [-2.046, 10.283, 11.653], [-6.194, 10.322, 11.723], [-6.179, 14.413, 11.646], [2.094, 6.152, 11.714], [-2.057, 6.177, 9.619], [-2.058, 10.296, 9.619], [-6.176, 10.298, 9.625], [2.06, 2.06, 9.617], [2.062, 6.178, 9.627], [-4.117, 6.178, 9.577], [-4.126, 10.299, 9.615], [-4.109, 14.413, 9.596], [-0.004, 2.061, 9.587], [0.01, 6.177, 9.618], [-2.058, 8.237, 9.577], [-2.059, 12.366, 9.618], [-6.173, 12.348, 9.593], [2.06, 4.124, 9.59], [-2.055, 4.111, 9.616], [-4.118, 8.237, 7.528], [-4.118, 12.355, 7.528], [0.0, 0.0, 7.528], [0.0, 4.118, 7.528], [0.0, 8.237, 7.528], [-2.059, 6.178, 7.528], [-2.059, 10.296, 7.528], [-6.178, 10.296, 7.528], [2.059, 2.059, 7.528], [2.059, 6.178, 7.528], [-2.059, 6.177, 5.517], [-2.059, 10.295, 5.517], [-6.177, 10.295, 5.517], [-6.177, 14.414, 5.517], [2.059, 6.177, 5.517], [-4.118, 6.177, 5.5], [-4.118, 10.296, 5.5], [-4.118, 14.414, 5.5], [0.0, 2.059, 5.5], [0.0, 6.177, 5.5], [-2.059, 8.236, 5.5], [-2.059, 12.354, 5.5], [-6.177, 12.354, 5.5], [2.06, 4.118, 5.5], [-2.059, 4.118, 5.5], [-5.768, 18.198, 14.262], [-5.031, 15.433, 14.75], [-12.604, 25.043, 14.853], [-9.863, 24.358, 14.776], [-9.172, 21.616, 14.785], [-8.474, 18.855, 14.78], [-3.66, 20.218, 14.848], [-2.988, 17.476, 14.729], [-10.512, 27.061, 14.159], [-7.796, 26.424, 14.765], [-7.096, 23.66, 14.761], [-6.411, 20.919, 14.769], [-5.246, 19.711, 17.096], [-4.563, 17.01, 17.067], [-12.072, 26.623, 17.092], [-9.37, 25.934, 17.085], [-8.664, 23.175, 17.126], [-7.982, 20.424, 17.123], [-7.267, 17.686, 17.099], [-2.47, 19.029, 17.129], [-10.066, 28.634, 17.087], [-11.413, 23.852, 17.14], [-6.616, 25.225, 17.123], [-5.912, 22.473, 17.13], [-4.744, 21.301, 19.45], [-4.058, 18.556, 19.45], [-3.371, 15.81, 19.45], [-8.862, 27.479, 19.45], [-8.176, 24.733, 19.45], [-7.49, 21.988, 19.45], [-6.803, 19.242, 19.45], [-6.117, 16.497, 19.45], [-5.43, 13.751, 19.45], [-10.921, 25.42, 19.45], [-10.235, 22.674, 19.45], [-9.549, 19.928, 19.45], [-5.659, 18.098, 21.803], [-4.973, 15.353, 21.803], [-12.523, 24.962, 21.803], [-9.777, 24.276, 21.803], [-9.091, 21.53, 21.803], [-8.405, 18.784, 21.803], [-3.6, 20.157, 21.803], [-2.914, 17.412, 21.803], [-10.464, 27.021, 21.803], [-7.718, 26.335, 21.803], [-7.032, 23.589, 21.803], [-6.346, 20.844, 21.803]]}, "run_times": ["search of a film's placings with PET-MAD (98 atoms): 136 s on 16 vCPUs (AMD EPYC).", "r²SCAN+rVV10 relaxation of a slab, 5 runs (48 to 98 atoms): 56 to 254 s each on 16 vCPUs (AMD EPYC, Intel Xeon).", "r²SCAN+rVV10 levels of a slab (98 atoms): 77 s on 16 vCPUs (AMD EPYC)."]}